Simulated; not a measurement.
{"formula": "La3RuCu", "space_group": "C2/m", "property": "relaxed structure and formation energy", "method": {"name": "r²SCAN", "program": "dft", "known_error": "On alloys and other crystals with few anions or none in our tests, it missed measured formation enthalpies by 0.05 eV per atom and volumes by 1.5% on average. Its competing phases and elements may have used any of our builds. Put on one zero, their energies agreed within 0.13 meV per atom in nine of ten, but about one magnetic run in fifty ended in another state."}, "notes": ["A learned potential took the relaxation's first steps, and DFT finished it. No distortion of lower symmetry was looked for, except any that an order of spins or orbitals brings, so the crystal may be unstable against one.", "The hull is built from a list of measured and predicted phases of these elements, in the same method. Most of those were relaxed by a learned potential and then loosely by DFT, which in a few left the potential's cell as it was.", "In our tests the cohesive energies of 22 transition metals missed by 0.4 eV per atom on average, and a compound carries its elements' errors in proportion.", "The states at the Fermi level are averaged over about 0.1 eV.", "A label such as La1 counts that element's sites, in the structure's order.", "The formation energy is relative to double hcp La, hcp Ru and fcc Cu.", "Our list of phases has no other structure of this formula, so none was compared."], "structure": {"cell": {"a": 10.761, "b": 6.608, "c": 8.533, "beta": 117.81}, "sites": [["La", "4i", 0.0432, 0, 0.2811], ["La", "4i", 0.3034, 0, 0.1336], ["La", "4i", 0.3218, 0, 0.7074], ["Ru", "4g", 0, 0.2577, 0], ["Cu", "4h", 0, 0.319, 0.5]], "relaxed_in": "r²SCAN", "before_relaxation": {"source": "a calculated one from the Alexandria database", "space_group": "C2/m", "cell": {"a": 10.725, "b": 6.622, "c": 8.57, "beta": 116.99}, "sites": [["La", "4i", 0.0354, 0, 0.2758], ["La", "4i", 0.3038, 0, 0.1333], ["La", "4i", 0.3199, 0, 0.7029], ["Ru", "4g", 0, 0.2612, 0], ["Cu", "4h", 0, 0.3171, 0.5]]}}, "values": {"formation_energy_eV_per_atom": -0.193, "energy_above_hull_meV_per_atom": 70, "cohesive_energy_eV_per_atom": 4.59, "band_gap_eV": 0.0, "states_at_fermi_level_per_eV_per_atom": 0.67, "unenhanced_sommerfeld_coefficient_mJ_per_K2_per_mol_of_atoms": 1.58, "density_g_per_cm3": 7.19, "volume_Å3_per_atom": 26.83, "magnetic_order": "none", "dimensions_of_bonding": 3, "is_polar": false, "nearest_neighbours_Å": {"Cu–Cu": 2.39, "La–Ru": 2.8, "La–Cu": 2.99}, "neighbours": {"La1": "2 Ru at 2.80 Å, 2 Cu at 2.99 Å and 8 La at 3.47 to 4.02 Å", "La2": "2 Cu at 3.08 Å, 4 Ru (2 at 3.25 and 2 at 3.37 Å) and 10 La at 3.57 to 4.03 Å", "La3": "2 Ru at 2.83 Å (69° apart), 4 Cu (2 at 3.38 and 2 at 3.72 Å) and 8 La at 3.47 to 4.03 Å", "Ru": "8 La (4 at 2.80 to 2.83 and 4 at 3.25 to 3.37 Å) and 1 Ru at 3.20 Å", "Cu": "1 Cu at 2.39 Å and 6 La (2 at 2.99, 2 at 3.08 and 2 at 3.38 Å)"}, "lowest_mixture_of_other_formulas": [{"formula": "La2Ru", "space_group": "Pnma", "share_of_atoms": 0.45, "formation_energy_eV_per_atom": -0.319, "structure_is_from": "OQMD"}, {"formula": "LaCu2", "space_group": "P6/mmm", "share_of_atoms": 0.3, "formation_energy_eV_per_atom": -0.195, "structure_is_from": "the Materials Project"}, {"formula": "La4Ru", "space_group": "I4_1/amd", "share_of_atoms": 0.25, "formation_energy_eV_per_atom": -0.244, "structure_is_from": "Alexandria"}], "energy_above_that_mixture_meV_per_atom": 70}, "notes_on_the_results": {"notes": ["No lower state came from starting with parallel or opposed spins. The first, coarse run had moments, which died in the relaxation."]}, "run_times": {"relaxation_and_ground_state": ["The learned potential PET-MAD, first guess at the structure, which DFT may not use (10 atoms): 10 s on 4 vCPUs (AMD EPYC).", "r²SCAN single point, 2 runs (10 atoms): 24 s (128 k-points, light settings) and 53 s (45 k-points, spin-polarised) on 4 vCPUs (Intel Xeon).", "r²SCAN single point, 10 runs (10 atoms): from 10 s to 40 s (both of those: 128 k-points, spin-polarised, light settings) on 16 vCPUs, summing to 3.7 min.", "r²SCAN relaxation, 2 runs (10 atoms, 144 k-points, spin-polarised, 8 steps): 58 to 67 s each on 16 vCPUs (Intel Xeon).", "r²SCAN single point with band energies (10 atoms, 196 k-points, bands at 268 k-points): 25 s on 16 vCPUs (Intel Xeon).", "Together these used 1.7 vCPU-hours."]}}